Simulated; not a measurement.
{"formula": "Er2Si2O7", "space_group": "C2/m", "property": "lattice thermal conductivity", "of": {"temperature_K": 300}, "method": {"name": "the phonons' Boltzmann equation with three-phonon, four-phonon and isotope scattering, and wave-like tunnelling between branches, on forces from r²SCAN", "program": "Our DFT code, phono3py 4.13 and FourPhonon 1.3, with our own scripts for the force constants", "known_error": "In our test of r²SCAN near 300 K on 44 crystals that are bonded in three dimensions, it lay typically 13% above single crystals' measured values and 50% above polycrystals', and one in ten was off by a factor of 2."}, "notes": ["The crystal is taken as perfectly ordered, and any mixing of its elements on one kind of site, as in a solid solution, would usually lower the conductivity, and greatly if their masses differ widely.", "The conductivity is a mean over directions, for the perfect lattice as it is at 0 K, whether or not that survives to this temperature.", "The force constants were fitted to the forces in 128 randomly displaced supercells, with Born charges found by perturbation theory in our DFT code with r²SCAN.", "The strongest bonds set the cubic forces' share, which says little of a loosely held atom.", "The carriers' medians are weighted by the heat that each mode carries, and that of the free path needn't be the product of the other two. These medians follow whichever modes still carry the heat, so more scattering can raise them.", "Branches are counted from the lowest at each wavevector.", "The phonons' mesh has 770 wavevectors, and a listed mode's share of the heat is that of all its equivalent wavevectors together. The modes nearest Γ also stand for the longer waves that the mesh misses, so their shares, and those of the lowest frequencies, depend on the mesh.", "Tunnelling between branches is in the conductivity, and is left out of the shares of the heat and of the medians.", "The 4f levels of Er, which scatter phonons and hold heat in a real crystal, are left out.", "An element's sites are numbered in the order in which the structure lists them.", "Wavevectors q are in the reciprocal axes of the conventional cell. After ≡ comes the shortest equivalent one.", "Our tests of these vibrations against measurement had no crystal with a partly filled 4f shell in the core.", "The remaining notes are on the crystal's structure and ground state.", "Er is calculated as trivalent, with its 4f electrons held in the core, so their moment and levels are left out. Its PAW file is pslibrary's, regenerated with an added f projector that was set by agreement with VASP.", "The gap in r²SCAN is usually too narrow, but the 4f levels that are left out, above all Pr's and Tb's, can really lie inside a wide gap, and make the real one narrower still."], "values": {"conductivity_W_per_m_K": 8.5, "conductivity_by_axis_W_per_m_K": {"a": 10, "b": 6.4, "c": 8.4}, "principal_conductivities_W_per_m_K": [6.4, 8.4, 11], "isotopically_pure_conductivity_W_per_m_K": 8.6, "conductivity_in_100_nm_grains_W_per_m_K": 5.1, "conductivity_by_axis_within_one_100_nm_grain_W_per_m_K": {"a": 6.7, "b": 3.5, "c": 4.9}, "frequency_below_which_heat_is_carried_in_100_nm_grains_cm-1": {"50%": 82, "90%": 330}, "percent_of_heat_by_the_lowest_three_branches_in_100_nm_grains": 63, "lattice_thermal_diffusivity_mm2_per_s": 3.8, "isochoric_heat_capacity_MJ_per_m3_K": 2.23, "heat_carriers": {"median_free_path_nm": 62, "median_speed_km_per_s": 3.1, "median_lifetime_ps": 16, "percent_of_heat_capacity_that_carries_half_the_heat": 0.74}, "frequency_below_which_heat_is_carried_cm-1": {"50%": 60, "90%": 174}, "percent_of_heat_by_frequency_cm-1": {"0 to 50": 41, "50 to 100": 36, "100 to 150": 11, "150 to 200": 4, "200 to 250": 1, "250 to 300": 1, "300 to 350": 2, "350 to 400": 1, "over 400": 4}, "percent_of_heat_by_branch": {"1": 29, "2": 29, "3": 18, "4": 7, "5": 3, "6": 1, "7 to 33": 12}, "modes_that_carry_the_most_heat": [{"branch": 3, "at": "q = (0, 0, 1/11)", "equivalent_wavevectors": 2, "frequency_cm-1": 39, "speed_km_per_s": 5.9, "lifetime_ps": 76, "percent_of_heat": 4.0}, {"branch": 1, "at": "q = (0, 1/5, 1/11)", "equivalent_wavevectors": 4, "frequency_cm-1": 26, "speed_km_per_s": 2.9, "lifetime_ps": 140, "percent_of_heat": 3.4}, {"branch": 1, "at": "q = (1/7, 0, 0)", "equivalent_wavevectors": 2, "frequency_cm-1": 25, "speed_km_per_s": 3.7, "lifetime_ps": 120, "percent_of_heat": 2.7}, {"branch": 2, "at": "q = (0, 1/5, 1/11)", "equivalent_wavevectors": 4, "frequency_cm-1": 33, "speed_km_per_s": 4.0, "lifetime_ps": 46, "percent_of_heat": 2.2}, {"branch": 1, "at": "q = (1/7, 1/5, −1/11)", "equivalent_wavevectors": 4, "frequency_cm-1": 39, "speed_km_per_s": 4.1, "lifetime_ps": 47, "percent_of_heat": 2.2}, {"branch": 3, "at": "q = (1/7, 0, 0)", "equivalent_wavevectors": 2, "frequency_cm-1": 51, "speed_km_per_s": 7.0, "lifetime_ps": 26, "percent_of_heat": 2.2}, {"branch": 2, "at": "q = (1/7, 0, −1/11)", "equivalent_wavevectors": 2, "frequency_cm-1": 27, "speed_km_per_s": 3.1, "lifetime_ps": 140, "percent_of_heat": 2.1}, {"branch": 3, "at": "q = (0, 1/5, 0)", "equivalent_wavevectors": 2, "frequency_cm-1": 44, "speed_km_per_s": 5.5, "lifetime_ps": 35, "percent_of_heat": 2.0}], "heat_capacity_weighted_anharmonic_linewidth_percent_of_frequency": 1.7, "cubic_forces_at_classical_thermal_displacements_percent_of_harmonic": 13, "four_phonon_percent_of_heat_carrying_phonons_scattering": 12, "tunnelling_percent_of_conductivity": 3}, "measured": ["The measured thermal conductivity of the lattice is 4.6 W/(m K), at room temperature, by steady-state thermoreflectance, on a polycrystal (Toher et al., arXiv:2303.02540, 2023).", "Defects scatter too, so a real sample's value tends to lie below a perfect crystal's.", "Measured: thermal conductivity 4.6 W/(m K) (polycrystal, 295 K, steady-state thermoreflectance)."], "structure": {"cell": {"a": 6.809, "b": 8.89, "c": 4.724, "beta": 101.92}, "sites": [["Er", "4g", 0, 0.3069, 0], ["Si", "4i", 0.2195, 0, 0.4122], ["O", "2c", 0, 0, 0.5], ["O", "4i", 0.3826, 0, 0.7155], ["O", "8j", 0.2366, 0.1505, 0.2209]], "relaxed_in": "r²SCAN", "starting_structure": "a calculated one from the Materials Project"}, "ground_state": {"method": "r²SCAN", "program": "our DFT code", "energy_above_hull_meV_per_atom": 0, "magnetic_order_without_4f_moments": "none"}, "notes_on_the_results": {"notes": ["The direction of the lowest principal value lies along b.", "The conductivity would be 16% higher without four-phonon scattering, and unchanged in the relaxation-time approximation.", "Our own correction for the longest sound waves, which phono3py's mesh samples poorly, gives 15% of the conductivity.", "The grains' walls are taken to scatter every phonon. The conductivity in grains includes 0.24 W/(m K) of tunnelling, which was calculated again with the walls' scattering added to the modes' widths. The values by axis within one grain include tunnelling.", "By the fitted force constants, the lowest optical mode at Γ is 89 cm⁻¹, moving the atoms mostly along c, with 95% of its kinetic energy on Er; and the lowest mode of the waves that double the cell, at q = (1, 0, 1/2) ≡ (0, 1, 1/2), is 56 cm⁻¹, with 78% of its kinetic energy on Er and 22% on O (13% on O3). A mode can be low because its atoms are heavy, so these shares needn't show which atom is held most loosely.", "A separate calculation of its harmonic spectrum, by frozen waves, found no imaginary mode at its own wavevectors."]}, "run_times": {"this_property": ["Drawing of randomly displaced supercells: 2 s on 4 vCPUs (AMD EPYC).", "Our DFT code, r²SCAN single point, 48 runs: from 7 s (55 atoms, 2×2×2 k-mesh) to 17 s (55 atoms, 12 k-points) on 16 vCPUs, summing to 7.7 min.", "Our DFT code, r²SCAN single point, 84 runs: from 12 s (33 atoms, 2×2×2 k-mesh) to 30 s (55 atoms, 6 k-points) on 4 vCPUs (AMD EPYC), summing to 27 min.", "Our DFT code, r²SCAN DFPT permittivity and Born charges with their ground state (11 atoms, 75 k-points): 48 s on 16 vCPUs (AMD EPYC).", "phono3py and FourPhonon, phonon Boltzmann transport with three-phonon scattering and randomly sampled four-phonon processes, after a fit of force constants to given forces (11 atoms, 770 three-phonon q-points): 7.1 min on 16 vCPUs (AMD EPYC).", "Together these used 6.0 vCPU-hours."]}}